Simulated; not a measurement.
{"formula": "V4W3Fe", "space_group": "P4/mmm", "property": "magnetocrystalline anisotropy and orbital moments", "method": {"name": "r²SCAN with spin–orbit coupling, in the projected form, by second variation, summed by tetrahedra", "program": "dft", "known_error": "On 20 ferromagnetic metals in our tests, given their measured structures and orders, it had the measured easy direction for 16 and the anisotropy constant within a factor of two for 10, but another order can reverse its sign. r²SCAN has no unique form for spins that can tilt. On 60 random magnets with small cells, in the DFT code but with smearing, older PAW data and coarser k-meshes, the spin–orbit part in its multicollinear form, which we trust less, differed from the projected form's by a median of 21%, and had the other sign for 6. In the projected form, second variation came within 10% of self-consistent runs for 56 of the 58 of those that had both."}, "notes": ["With so heavy an element, second variation can be a third off a self-consistent result.", "The anisotropy is for 0 K, and includes the dipolar energy. We haven't tested the orbital moments against measurements.", "The remaining notes are on the crystal's structure and ground state.", "r²SCAN puts the magnetic metals Cr, Fe and Co too low in energy beside many of their compounds, so one that has been made can seem unstable, most of all where that element is among its competing phases.", "r²SCAN can give a metal moments that are too large, or that the real one lacks, and can choose the wrong order."], "caution": "The crystal's structure or ground state is in some doubt; see the notes after the results.", "structure": {"cell": {"a": 3.045, "c": 12.094}, "sites": [["V", "2g", 0, 0, 0.128], ["V", "2g", 0, 0, 0.3811], ["W", "1c", 0.5, 0.5, 0], ["W", "2h", 0.5, 0.5, 0.2552], ["Fe", "1d", 0.5, 0.5, 0.5]], "relaxed_in": "r²SCAN", "starting_structure": "a calculated one from the Alexandria database"}, "values": {"anisotropy_constant_MJ_per_m3": -2.13, "anisotropy_energy_meV_per_magnetic_atom": -0.5, "easy_plane_at_right_angles_to": "c", "direction_is_clear_of_the_k_point_error": true, "orbital_moments_μB": {"spins along c": {"V2": -0.047, "W2": -0.01, "Fe": 0.054}, "spins along a": {"V2": -0.052, "W2": -0.013, "Fe": 0.064}}}, "ground_state": {"method": "r²SCAN", "program": "dft", "energy_above_hull_meV_per_atom": 24, "magnetic_order": "antiferromagnetic", "kind_of_order_is_decided_in_this_method": false}, "notes_on_the_results": {"notes": ["In the calculated order, spins are opposed in all of the Fe–V2 pairs at 2.59 Å and in none of the V2–V2 pairs at 2.88 Å. An element's sites are numbered as they come in the structure. The real crystal's pattern can be another.", "Spin–orbit coupling is added to the collinear state by second variation. In r²SCAN the spin moments within atomic spheres are V2 ±0.94, W2 ±0.14, Fe ±2.40 μB. The magnetic atoms are taken to be those of V2 and Fe.", "The spins lie in the plane at right angles to c. Along c they cost 0.50 meV per magnetic atom more, so K = −2.13 MJ/m³, to within about 0.24 from the k-points and how they are summed.", "In meV per magnetic atom, the energy along a less that along c is made of −0.42 from spin–orbit coupling in second variation with smearing, −0.07 from removing the smearing and +0.00 from the dipolar fields between the atoms (without a sample's shape). Half the change in each element's spin–orbit energy is V +0.00, W −0.36, Fe +0.00. That splits what two elements cause together equally between them, and would add up to the first part if second order were exact.", "Orbital moments are means over a site's atoms, projected on orthogonalised (Löwdin) atomic orbitals, in second variation, and positive where parallel to the atom's spin.", "The dipolar part is summed over the spin density of the run without spin–orbit coupling. It leaves out each atom's field on itself, taking an atom to be all the points that lie nearest to it.", "In its projected form, r²SCAN sees the spin density only along the direction that is being tested, so a tilt of the spins away from that direction has no exchange field.", "The finest k-mesh has 4,374 points. The directions' energies are summed on it by tetrahedra, which have no smearing but converge more slowly with the k-mesh. The density, the spin and orbital moments and the elements' shares have a Gaussian smearing of 0.1 eV. The PAW data and the cutoff, of 561 eV, are the defaults of the DFT code.", "The remaining notes are on the crystal's structure and ground state.", "The magnetic order is undecided, since the lowest states are too close to rank with confidence."]}, "run_times": {"this_property": ["r²SCAN single point (16 atoms, 162 k-points, spin-polarised): 47 s on 8 vCPUs (Intel Xeon).", "NumPy and SciPy, dipolar sum over the spin density: 11 s on 8 vCPUs (Intel Xeon).", "r²SCAN single point with force-theorem magnetic anisotropy, continued from the converged state, 3 runs (16 atoms, 162 k-points, spin-polarised): from 3.0 min to 19 min (4,374-point k-mesh for the non-self-consistent bands) on 8 vCPUs (Intel Xeon), summing to 31 min.", "Together these used 4.2 vCPU-hours."]}}